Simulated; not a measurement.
{"material": "amorphous B₆₅Si₂₄Al₁₁ oxide", "family": "silicate glasses and oxynitrides", "design": {"base": "B", "second": "Al", "second_percent": 11, "third": "Si", "third_percent": 24, "fourth": null, "fourth_percent": 0, "nitrogen": 0}, "nominal_atomic_percent": {"Al": 4.2, "B": 24.81, "O": 61.83, "Si": 9.16}, "method": "The learned potential PET-MAD-S 1.6 cooled 6 melts of about 98 atoms (starting temperature 4000 to 4400 K) at 110 to 120 K/ps, with its pressure corrected to DFT's, to 45% of their starting temperature, and then to 300 K in a few ps. r²SCAN+rVV10 then relaxed each glass's atoms and volume at 0 K. Springs kept the hot anions from pairing. So fast a quench leaves more disorder than a real glass has, and the composition may really crystallise or unmix. VASP then calculated the cells in r²SCAN+rVV10 at one k-point, without spin. A cell counts as relaxed if no force is over 0.15 eV/Å. A learned potential proposes how the ions follow a strain or a field, and directions in which it slides are pinned. That can leave one cell's modulus a fifth too high. The moduli are Voigt's averages, an upper bound. Neighbours are counted within 1.32 times the cation's usual distance to its three nearest anions, and their means are over the cations. The mean bond length averages each kind of bond's median. The formation energy is from the elements' crystals and molecules, whose runs had their own cutoff and k-meshes, with no correction. The electrons' responses are plain r²SCAN's. The spectrum is of independent electrons on a finer mesh, with the empty bands raised by HSE06's shift. Tauc's line is fitted where α is 30,000 to 200,000 per cm, and no gap is given where it ends well below the cells' lowest transitions. The index is at 633 nm, from ε∞ in a finite field, with that spectrum's dispersion.", "check_against_measurements": {"summary": "Against measurements on dense films and bulk glasses of oxides and oxynitrides, this method's mean error, and its root-mean-square error in a change, were: density 1% low and 5% (45 cases); Young's modulus 18% low and 21% (29 cases); index 1% high and 3% (34 cases); dielectric constant κ 3% low and 37% (76 cases); Tauc gap 13% low and 23% (31 cases, and 1 with no value). Over amorphous materials of all sorts, they were 1% high and 2% for 50 bond lengths, and 1% high and 13% for 53 coordination numbers. No formation energy or thermal conductivity was compared.", "properties": {"density": {"bar": "met", "least_change_taken_as_resolved": "12%"}, "Young's modulus": {"bar": "missed, with an error in a change of 21% (23% among films), against a bar of 11% and 64% for predicting no change", "least_change_taken_as_resolved": "26%"}, "refractive index": {"bar": "missed, with an error in a change of 4.1% among films, against a bar of 3.5% and 19% for predicting no change", "least_change_taken_as_resolved": "7%"}, "dielectric constant κ": {"bar": "missed, with an error in a change of 37% (45% among films), against a bar of 15% and 90% for predicting no change", "least_change_taken_as_resolved": "57%"}, "Tauc gap": {"bar": "missed, with an error in a change of 23%, against a bar of 9% and 39% for predicting no change", "least_change_taken_as_resolved": "26%"}, "mean bond length": {"bar": "missed, with an error in a change of 2.7% among films, against a bar of 2% and 22% for predicting no change", "least_change_taken_as_resolved": "4%"}, "mean coordination number": {"bar": "missed, with an error in a change of 13% (15% among films), against a bar of 10% and 69% for predicting no change", "least_change_taken_as_resolved": "17%"}}}, "density_g_per_cm3": {"mean": 2.06, "standard_error": 0.034, "cells": 6}, "youngs_modulus_gpa": {"mean": 34.979, "standard_error": 2.882, "cells": 5}, "refractive_index": {"mean": 1.478, "standard_error": 0.01, "cells": 4}, "static_dielectric_constant": {"mean": 3.902, "standard_error": 0.101, "cells": 4}, "tauc_gap_ev": {"mean": 7.65, "standard_error": 0.082, "cells": 4}, "mean_coordination": {"mean": 3.397, "standard_error": 0.011, "cells": 6}, "mean_bond_length_angstrom": {"mean": 1.49, "standard_error": 0.002, "cells": 6}, "formation_energy_ev_per_atom": {"mean": -2.694, "standard_error": 0.006, "cells": 6}, "reuss_lower_bound_on_youngs_modulus_gpa": 27.804, "neighbours": {"Al": {"O": {"number": 4.2, "median_distance_angstrom": 1.744}}, "B": {"O": {"number": 3.034, "median_distance_angstrom": 1.367}}, "O": {"Al": {"number": 0.289, "median_distance_angstrom": 1.744}, "B": {"number": 1.212, "median_distance_angstrom": 1.367}, "Si": {"number": 0.595, "median_distance_angstrom": 1.618}}, "Si": {"O": {"number": 4.0, "median_distance_angstrom": 1.618}}}, "spectrum": {"note": "Near and below the gap it includes the defect states that so fast a quench leaves.", "photon_energy_ev": [6.6, 7.1, 7.6, 8.1, 8.6, 9.1, 9.6, 10.1, 10.6], "epsilon_2": [0.0, 0.009, 0.037, 0.108, 0.314, 0.75, 1.301, 1.671, 1.901]}, "notes_on_the_results": {"remarks": ["Cell 6 gave no elastic constants. They came out unstable, which this method's noise can cause.", "HSE06's highest filled and lowest empty levels at Γ, which may be a defect's, lie 6.86, 6.71, 6.86, 6.91 eV apart in the cells. It puts the six levels on each side of the gap 1.13 eV further apart, on average, than r²SCAN does.", "Tauc's line is fitted to the cells' mean r²SCAN spectrum of independent electrons, raised by that much, where α is 30,000 to 200,000 cm⁻¹. α first reaches 10,000 cm⁻¹ at 7.70 eV and 100,000 cm⁻¹ at 8.80 eV.", "The cells' own indices are 1.495, 1.475, 1.493, 1.450, and those cells' mean density is 2.036 g/cm³."]}, "run_times": ["melt and quench on the learned potential PET-MAD-S 1.6 (with VASP's single points, to correct its pressure), 6 runs (97 to 102 atoms): 4,112 to 6,960 s each on 4 vCPUs (AMD EPYC, Intel Xeon).", "r²SCAN+rVV10 relaxation in VASP, 6 runs (97 to 102 atoms): 311 to 731 s each on 16 vCPUs (AMD EPYC, Intel Xeon).", "r²SCAN response to a field in VASP, 4 runs (97 atoms): 1,112 to 1,665 s each on 16 vCPUs (AMD EPYC, Intel Xeon).", "r²SCAN response to a field in VASP (again, by damped steps, as the Born charges had missed their sum rule), 4 runs (97 atoms): 1,707 to 2,122 s each on 16 vCPUs (AMD EPYC).", "r²SCAN+rVV10 force constants in VASP, 4 runs (97 atoms): 498 to 729 s each on 16 vCPUs (AMD EPYC, Intel Xeon).", "r²SCAN+rVV10 elastic constants in VASP, 5 runs (97 atoms): 807 to 1,381 s each on 16 vCPUs (AMD EPYC, Intel Xeon).", "HSE06 levels in VASP, 4 runs (97 atoms): 94 to 146 s each on 16 vCPUs (AMD EPYC, Intel Xeon).", "r²SCAN optical spectrum in VASP, 4 runs (97 atoms): 239 to 523 s each on 16 vCPUs (AMD EPYC, Intel Xeon).", "r²SCAN+rVV10 elastic constants in VASP, with no result: 906 s on 16 vCPUs (AMD EPYC)."]}